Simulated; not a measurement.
{"formula": "FeNi2Zn", "space_group": "I4/mmm", "property": "optical response and colour of a metal", "method": {"name": "r²SCAN", "program": "dft", "known_error": "In our tests on 21 metals, its reflectance near 633 nm missed the measured one by 4 percentage points in the median, but by 19 to 28 in copper, TiN and AuAl₂, and in an earlier test by 38 in VN."}, "notes": ["The spectrum is that of independent particles, without local fields or spin–orbit coupling. The free electrons' damping isn't calculated, but taken as 0.1 eV. The transitions between bands are smeared by 0.1 eV, and their lifetimes, which would smooth peaks and dips, are left out.", "A reflectance is a flat surface's at normal incidence, and the colour is that of its mirror reflection in daylight. They and ε are means over polarisations. The film is free-standing and has that mean ε, and the sunlight is AM1.5G. The sphere is far smaller than the wavelength, and a value for a range is a mean over photon energy.", "These are the figures of the magnetic order that is given, and can change much with that order. The plasma energy and colour can be far off if the moments are false.", "The lowest plasmon is taken as the first energy at which ε₁ rises through zero with an ε₂ under 2, or under 5 if that zero is sharp. The strongest peak of energy loss can lie far higher. Over 8 eV ε₁ often grazes zero, so the plasmon can be many eV wide, and another zero could have counted. Its energy hasn't been tested against measurement.", "The remaining notes are on the crystal's structure and ground state.", "r²SCAN puts the magnetic metals Cr, Fe and Co too low in energy beside many of their compounds, so one that has been made can seem unstable, most of all where that element is among its competing phases.", "r²SCAN can give a metal moments that are too large, or that the real one lacks, and can choose the wrong order."], "structure": {"cell": {"a": 3.713, "c": 6.645}, "sites": [["Fe", "2a", 0, 0, 0], ["Ni", "4d", 0, 0.5, 0.25], ["Zn", "2b", 0, 0, 0.5]], "relaxed_in": "r²SCAN", "starting_structure": "a calculated one from the Alexandria database"}, "values": {"unscreened_plasma_energy_of_free_electrons_eV": 6.3, "least_unscreened_plasma_energy_over_polarisations_eV": 5.92, "polarisation_of_plasmon_and_onset": "along c", "lowest_plasmon_eV": 12.02, "interband_onset_eV": null, "reflectance_percent": {"450 nm": 65, "550 nm": 63, "633 nm": 61, "650 nm": 60}, "permittivity_at_633_nm": {"ε1": -2.5, "ε2": 30}, "interband_ε2": {"0.5 eV": 39, "0.75 eV": 26, "1 eV": 20, "1.25 eV": 18, "1.5 eV": 19, "2 eV": 28, "3 eV": 12, "5 eV": 6.3}, "plasmonic_quality_−ε1/ε2_at_633_nm": 0.08, "colour_CIELAB": {"L*": 83, "a*": -1, "b*": -1, "C*": 2}, "sunlight_absorbed_by_an_opaque_piece_percent": 35, "daylight_through_a_10_nm_film_percent": 16, "width_of_hyperbolic_range_eV": 0.0, "absorption_of_a_small_sphere_in_water_um2_per_um3": {"400 to 700 nm": 13, "700 to 1350 nm": 5.9}, "mean_interband_ε2_from_800_to_2500_nm": 23}, "ground_state": {"method": "r²SCAN", "program": "dft", "energy_above_hull_meV_per_atom": 13, "magnetic_order": "ferromagnetic"}, "notes_on_the_results": {"notes": ["The free electrons' plasma energy is 6.30 eV (5.9 across c and 7.0 along c). The plasmon is given for light polarised along c, where the crystal conducts best. That polarisation's ε₁ first rises through zero at 1.49 eV, but with an ε₂ of 13 that is too damped to count as a plasmon. The lowest zero that is sharp, or has little loss, is the plasmon at 12.02 eV.", "Up to 8 eV, the mean ε₂ of the transitions between bands has a local peak of 30 at 1.9 eV. For light polarised along c, the ε₂ of the transitions between bands is already over 1 at 0.3 eV, the lowest energy that is looked at, so no onset is given. A clear window, in which it stays under 1 just above the plasmon, is looked for only where the plasmon lies under 5 eV.", "At 633 nm, by axis, ε is −6.3 + 32i across c and 5.1 + 26i along c. Depending on the polarisation, it reflects 65% across c and 55% along c, a contrast of 10 points.", "Between 0.5 and 5 eV, a small sphere of it in water absorbs with its most prominent peak at 1.44 eV, where its cross-section for each volume is 8.8 μm² per μm³ and ε is −3.3 + 12i for the polarisation that absorbs most. By 5 eV that cross-section has risen further, to 75. The sphere's plasmon needs ε₁ near −3.5 and a small ε₂.", "From 1.89 eV to 2.20 eV, ε₁ is negative for one polarisation and positive for another. But to count as hyperbolic it has to be larger in size than ε₂ in both, and no such range is 0.05 eV wide. Within that stretch it comes nearest at 2.04 eV, where ε is −9.5 + 27i across c and 5.5 + 27i along c."]}, "run_times": {"this_property": ["r²SCAN single point with independent-particle optics (4 atoms, 4,500 k-points, 2,250-point k-mesh for the optics, 67 bands, k·p interpolation between the k-points, spin-polarised): 2.1 min on 4 vCPUs (AMD EPYC)."]}}